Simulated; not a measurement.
{"material": "amorphous Ge₂₇Te₃₆Se₂₇S₁₀", "nominal_atomic_percent": {"Ge": 27.0, "S": 10.0, "Se": 27.0, "Te": 36.0}, "how_its_cells_were_made": "A learned potential (a NEP) cooled 6 melts of about 100 atoms (starting temperature 1200 K) at 0.7 K/ps, under 0.3 GPa, and another, PET-MAD, annealed them. VASP, in r²SCAN+rVV10 without spin, then relaxed each glass's atoms and volume at 0 K. The melts were cooled under a load, which was chosen to bring six trial glasses near their measured densities. So fast a quench leaves more disorder than a real glass has, and the composition may really crystallise or unmix.", "cell": "Number 2 of 6. One cell's values scatter about the glass's.", "atoms_in_the_cell": {"Ge": 27, "S": 10, "Se": 27, "Te": 36}, "structure": {"method": "A learned potential's quench, last relaxed in r²SCAN+rVV10 by our DFT code.", "cubic_cell_side_angstrom": 14.679, "positions_angstrom": {"Ge": [[3.75, 13.78, 9.87], [1.44, 6.47, 8.88], [0.99, 14.23, 5.01], [7.37, 4.58, 14.06], [9.71, 6.32, 11.23], [12.5, 14.56, 12.66], [6.58, 11.6, 8.66], [2.58, 7.84, 3.85], [5.22, 10.67, 11.86], [3.18, 3.3, 8.65], [6.4, 8.08, 13.35], [10.17, 6.06, 4.28], [11.38, 3.63, 12.88], [12.26, 14.01, 7.09], [0.56, 0.92, 8.1], [9.42, 11.69, 7.13], [0.24, 7.96, 6.71], [1.42, 5.6, 1.17], [5.08, 1.58, 5.96], [1.57, 13.12, 12.39], [13.83, 11.87, 14.38], [12.97, 8.14, 9.74], [3.34, 14.42, 3.08], [13.5, 9.94, 12.77], [13.51, 6.5, 13.71], [0.64, 9.14, 0.99], [9.3, 9.18, 4.25]], "S": [[1.3, 12.54, 14.5], [12.1, 8.37, 13.48], [13.03, 0.86, 8.54], [0.69, 1.55, 5.95], [0.73, 5.77, 6.87], [2.51, 5.68, 3.14], [1.09, 14.57, 2.81], [13.65, 10.14, 10.53], [11.34, 4.82, 10.99], [1.11, 2.73, 9.3]], "Se": [[6.65, 12.34, 10.93], [1.62, 13.56, 8.52], [11.58, 5.12, 0.01], [3.06, 0.21, 12.02], [4.31, 1.87, 3.38], [3.47, 3.57, 6.23], [0.52, 8.86, 4.57], [4.5, 10.68, 8.12], [10.58, 10.94, 5.21], [5.58, 8.43, 11.11], [8.72, 7.38, 5.72], [14.33, 6.29, 10.45], [14.21, 7.04, 1.55], [13.18, 2.16, 12.33], [12.74, 8.51, 7.39], [13.72, 10.69, 1.78], [1.78, 8.74, 8.32], [14.12, 13.44, 11.28], [11.12, 12.53, 8.56], [12.68, 13.86, 0.24], [1.0, 9.04, 13.35], [6.06, 4.85, 11.93], [8.34, 10.01, 8.4], [3.41, 5.44, 9.71], [6.06, 10.37, 14.07], [10.58, 0.25, 5.63], [10.57, 8.17, 10.03]], "Te": [[10.03, 13.76, 12.04], [7.68, 12.85, 3.11], [11.44, 2.25, 2.26], [10.37, 11.08, 12.37], [8.78, 13.32, 0.58], [7.41, 13.35, 6.88], [8.73, 4.41, 2.83], [7.61, 1.28, 1.93], [13.91, 12.49, 5.79], [4.39, 13.17, 1.01], [9.19, 2.34, 13.21], [9.46, 1.93, 8.38], [2.51, 6.0, 13.47], [6.78, 6.42, 2.85], [5.28, 6.42, 0.54], [9.43, 4.66, 7.55], [2.45, 3.31, 12.85], [11.74, 4.7, 5.88], [4.58, 7.61, 5.5], [2.73, 11.14, 11.02], [7.21, 10.08, 2.91], [7.89, 1.97, 10.52], [13.53, 3.64, 3.38], [3.05, 9.44, 1.87], [3.54, 2.45, 0.68], [7.56, 5.59, 9.94], [5.81, 0.64, 14.66], [5.01, 1.54, 9.13], [0.37, 3.27, 0.96], [11.69, 14.45, 3.38], [6.0, 4.12, 6.31], [9.89, 10.7, 0.41], [8.89, 6.93, 13.7], [3.33, 13.19, 5.38], [11.07, 8.01, 2.77], [5.51, 10.16, 5.65]]}}, "density": {"method": "The volume that VASP's r²SCAN+rVV10 gave after the learned potential's quench.", "known_error": "It was about 4% under the measured density in 32 chalcogenide glasses and films.", "g_per_cm3": 4.73}, "thermal_conductivity": {"method": "Calculated by the harmonic theory of Allen and Feldman, in r²SCAN+rVV10 without spin, by our plane-wave PAW DFT code. That relaxed the cell's atoms again at its volume, to 0.003 eV/Å, and found its force constants by perturbation theory, at 300 eV and Γ. They were interpolated to 4×4×4 wavevectors, with the long-ranged forces of the Born charges. A mode's diffusivity sums its couplings to the others by the heat flux, and we gave that sum's delta function a Gaussian's standard deviation of 0.36 meV, which is four spacings of the lower half of the modes. The modes have Bose–Einstein statistics, and the structure is frozen at every temperature. Anharmonicity, the long free paths of sound waves, any electrons' heat and a film's interfaces are left out.", "known_error": "It usually reads low, and it failed its check on changes. For about 35 chalcogenide glasses and films at room temperature, it gave a median of about 0.75 of the measured value, and 0.6 to 1.15 for eight in ten. Most bulk selenides read about 0.7, as did Ge₂Sb₂Te₅, the best-measured film, while one laboratory's films and two Te-rich glasses mostly read high. It followed the changes among bulk Ge–Ga–Se glasses, but among like tellurides it did worse than assuming none. Other temperatures are unchecked, and many such glasses soften or crystallise below 600 K.", "cautions": ["Some of these results are doubtful; see the notes after them."], "at_300_k_w_per_m_k": 0.152, "along_x_y_and_z_at_300_k_w_per_m_k": [0.144, 0.14, 0.173], "by_temperature_w_per_m_k": {"100 K": 0.142, "150 K": 0.148, "200 K": 0.15, "250 K": 0.151, "300 K": 0.152, "400 K": 0.153, "500 K": 0.153, "600 K": 0.153}, "notes_on_the_results": {"cautions": ["In this cell, some interpolated modes away from Γ are imaginary, and are left out.", "In this cell, halving or doubling the Gaussian changes the value at 300 K by 10%.", "In this cell, halving or doubling the Gaussian changes the value at 100 K by 12%."]}}, "dielectric_response": {"method": "Perturbation theory in r²SCAN+rVV10 by our DFT code, on one shifted k-point, with the ions' part from the harmonic modes at Γ. One soft mode can dominate that part in a cell.", "known_error": "These weren't checked against measurements, and defect levels in a quenched cell's gap can inflate them. In 99 chalcogenide cells the electronic constant was a median 6% above that of a method in VASP, and the static one 9%. In this cell, the program warned that the k-points may be too few for this response.", "electronic_dielectric_constant": 10.6, "static_dielectric_constant": 21.6, "mean_born_charges_e": {"Ge": 2.54, "S": -1.79, "Se": -1.61, "Te": -0.2}}, "run_times": ["r²SCAN+rVV10 relaxation, perturbation theory with a field and Allen–Feldman sums in our DFT code (100 atoms): 1,125 s on 16 vCPUs (AMD EPYC)."]}